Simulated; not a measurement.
{"formula": "C14H13N3O4S2", "space_group": "P-1", "property": "electric field gradients and quadrupole couplings", "method": {"name": "r²SCAN+rVV10", "program": "dft", "known_error": "In our tests on 74 crystals, 83 quadrupole couplings of various elements lay typically 10% from the measured ones, and within 25% four times in five, though small ones can be far off."}, "notes": ["The gradients are for atoms at rest. Vzz is the tensor's principal value of largest size. A coupling is the size of eQVzz/h, for the isotope's tabulated quadrupole moment Q (Stone, IAEA, INDC(NDS)-0833, 2021). A site's number counts its element's sites in the structure's order.", "Our tests had no ²H, and no ¹⁴N in a molecule. Where water or a CH₃, NH₃ or NH₄ group turns, a measured coupling is an average, and can be far smaller.", "The remaining notes are on the crystal's structure and ground state.", "In a crystal of molecules, the gap in r²SCAN+rVV10 was typically 35 to 45% narrower than by G₀W₀ in our tests."], "values": {"sites": {"C1": {"Vzz_1e21_V_per_m2": 2.6, "asymmetry": 0.31}, "C2": {"Vzz_1e21_V_per_m2": 2.63, "asymmetry": 0.78}, "C3": {"Vzz_1e21_V_per_m2": -3.19, "asymmetry": 0.54}, "C4": {"Vzz_1e21_V_per_m2": 3.79, "asymmetry": 0.12}, "C5": {"Vzz_1e21_V_per_m2": -1.01, "asymmetry": 0.79}, "C6": {"Vzz_1e21_V_per_m2": 2.11, "asymmetry": 0.44}, "C7": {"Vzz_1e21_V_per_m2": -2.02, "asymmetry": 0.14}, "C8": {"Vzz_1e21_V_per_m2": 3.14, "asymmetry": 0.18}, "C9": {"Vzz_1e21_V_per_m2": -2.1, "asymmetry": 0.26}, "C10": {"Vzz_1e21_V_per_m2": 3.19, "asymmetry": 0.21}, "C11": {"Vzz_1e21_V_per_m2": -1.74, "asymmetry": 0.45}, "C12": {"Vzz_1e21_V_per_m2": 3.11, "asymmetry": 0.14}, "C13": {"Vzz_1e21_V_per_m2": 3.31, "asymmetry": 0.07}, "C14": {"Vzz_1e21_V_per_m2": 1.06, "asymmetry": 0.15}, "H1": {"Vzz_1e21_V_per_m2": 2.63, "asymmetry": 0.16, "isotope": "2H", "quadrupole_coupling_size_MHz": 0.181, "highest_NQR_line_MHz": 0.144}, "H2": {"Vzz_1e21_V_per_m2": 3.15, "asymmetry": 0.17, "isotope": "2H", "quadrupole_coupling_size_MHz": 0.218, "highest_NQR_line_MHz": 0.173}, "H3": {"Vzz_1e21_V_per_m2": 2.64, "asymmetry": 0.07, "isotope": "2H", "quadrupole_coupling_size_MHz": 0.182, "highest_NQR_line_MHz": 0.14}, "H4": {"Vzz_1e21_V_per_m2": 2.81, "asymmetry": 0.07, "isotope": "2H", "quadrupole_coupling_size_MHz": 0.194, "highest_NQR_line_MHz": 0.149}, "H5": {"Vzz_1e21_V_per_m2": 2.9, "asymmetry": 0.06, "isotope": "2H", "quadrupole_coupling_size_MHz": 0.2, "highest_NQR_line_MHz": 0.153}, "H6": {"Vzz_1e21_V_per_m2": 2.7, "asymmetry": 0.03, "isotope": "2H", "quadrupole_coupling_size_MHz": 0.186, "highest_NQR_line_MHz": 0.141}, "H7": {"Vzz_1e21_V_per_m2": 2.81, "asymmetry": 0.07, "isotope": "2H", "quadrupole_coupling_size_MHz": 0.195, "highest_NQR_line_MHz": 0.149}, "H8": {"Vzz_1e21_V_per_m2": 2.79, "asymmetry": 0.05, "isotope": "2H", "quadrupole_coupling_size_MHz": 0.193, "highest_NQR_line_MHz": 0.147}, "H9": {"Vzz_1e21_V_per_m2": 2.87, "asymmetry": 0.05, "isotope": "2H", "quadrupole_coupling_size_MHz": 0.198, "highest_NQR_line_MHz": 0.151}, "H10": {"Vzz_1e21_V_per_m2": 2.9, "asymmetry": 0.09, "isotope": "2H", "quadrupole_coupling_size_MHz": 0.201, "highest_NQR_line_MHz": 0.155}, "H11": {"Vzz_1e21_V_per_m2": 2.83, "asymmetry": 0.05, "isotope": "2H", "quadrupole_coupling_size_MHz": 0.195, "highest_NQR_line_MHz": 0.149}, "H12": {"Vzz_1e21_V_per_m2": 2.83, "asymmetry": 0.05, "isotope": "2H", "quadrupole_coupling_size_MHz": 0.195, "highest_NQR_line_MHz": 0.149}, "H13": {"Vzz_1e21_V_per_m2": 2.73, "asymmetry": 0.03, "isotope": "2H", "quadrupole_coupling_size_MHz": 0.188, "highest_NQR_line_MHz": 0.143}, "O1": {"Vzz_1e21_V_per_m2": -12.4, "asymmetry": 0.69, "isotope": "17O", "quadrupole_coupling_size_MHz": 7.65, "highest_NQR_line_MHz": 2.13}, "O2": {"Vzz_1e21_V_per_m2": 13.6, "asymmetry": 0.39, "isotope": "17O", "quadrupole_coupling_size_MHz": 8.39, "highest_NQR_line_MHz": 2.45}, "O3": {"Vzz_1e21_V_per_m2": 12.1, "asymmetry": 0.1, "isotope": "17O", "quadrupole_coupling_size_MHz": 7.47, "highest_NQR_line_MHz": 2.24}, "O4": {"Vzz_1e21_V_per_m2": 11.4, "asymmetry": 0.12, "isotope": "17O", "quadrupole_coupling_size_MHz": 7.06, "highest_NQR_line_MHz": 2.11}, "N1": {"Vzz_1e21_V_per_m2": -10.9, "asymmetry": 0.1, "Vzz_axis": "at 75° to its shortest bond (to C)", "isotope": "14N", "quadrupole_coupling_size_MHz": 5.4, "highest_NQR_line_MHz": 4.18}, "N2": {"Vzz_1e21_V_per_m2": -6.79, "asymmetry": 0.42, "Vzz_axis": "at 88° to the line to its nearest atom, an H", "isotope": "14N", "quadrupole_coupling_size_MHz": 3.36, "highest_NQR_line_MHz": 2.87}, "N3": {"Vzz_1e21_V_per_m2": -7.61, "asymmetry": 0.14, "Vzz_axis": "at 57° to its shortest bond (to C)", "isotope": "14N", "quadrupole_coupling_size_MHz": 3.76, "highest_NQR_line_MHz": 2.96}, "S1": {"Vzz_1e21_V_per_m2": 16.5, "asymmetry": 0.57, "isotope": "33S", "quadrupole_coupling_size_MHz": 27.7, "highest_NQR_line_MHz": 14.6}, "S2": {"Vzz_1e21_V_per_m2": 3.35, "asymmetry": 0.27, "isotope": "33S", "quadrupole_coupling_size_MHz": 5.63, "highest_NQR_line_MHz": 2.85}}}, "structure": {"cell": {"a": 6.738, "b": 7.971, "c": 13.423, "alpha": 86.7, "beta": 89.4, "gamma": 76.07}, "sites": [["C", "2i", 0.0482, 0.414, 0.2594], ["C", "2i", 0.0366, 0.423, 0.7953], ["C", "2i", 0.1423, 0.2706, 0.2089], ["C", "2i", 0.176, 0.6226, 0.6003], ["C", "2i", 0.1949, 0.1179, 0.7834], ["C", "2i", 0.2256, 0.1022, 0.26], ["C", "2i", 0.2559, 0.0868, 0.3638], ["C", "2i", 0.272, 0.9512, 0.2077], ["C", "2i", 0.3087, 0.853, 0.8876], ["C", "2i", 0.3193, 0.9278, 0.4156], ["C", "2i", 0.3267, 0.8388, 0.787], ["C", "2i", 0.3403, 0.7915, 0.2588], ["C", "2i", 0.3613, 0.7789, 0.3623], ["C", "2i", 0.365, 0.7134, 0.9677], ["H", "2i", 0.0868, 0.3952, 0.0858], ["H", "2i", 0.1124, 0.2935, 0.6659], ["H", "2i", 0.1916, 0.752, 0.6153], ["H", "2i", 0.1926, 0.6018, 0.5212], ["H", "2i", 0.2515, 0.9613, 0.1276], ["H", "2i", 0.2351, 0.7059, 0.0159], ["H", "2i", 0.2939, 0.5266, 0.6409], ["H", "2i", 0.3363, 0.9217, 0.496], ["H", "2i", 0.3754, 0.6747, 0.2176], ["H", "2i", 0.3915, 0.7187, 0.7523], ["H", "2i", 0.4112, 0.6534, 0.4014], ["H", "2i", 0.4154, 0.5895, 0.9333], ["H", "2i", 0.4906, 0.7308, 0.0139], ["O", "2i", 0.0356, 0.4103, 0.889], ["O", "2i", 0.1611, 0.2759, 0.1106], ["O", "2i", 0.1646, 0.2516, 0.5267], ["O", "2i", 0.3952, 0.3525, 0.4046], ["N", "2i", 0.0237, 0.4048, 0.3654], ["N", "2i", 0.1181, 0.283, 0.742], ["N", "2i", 0.2617, 0.9871, 0.7279], ["S", "2i", 0.2062, 0.0673, 0.9114], ["S", "2i", 0.2225, 0.2795, 0.4249]], "relaxed_in": "r²SCAN+rVV10", "starting_structure": "a measured one from the Crystallography Open Database"}, "ground_state": {"method": "r²SCAN+rVV10", "program": "dft", "energy_above_hull_meV_per_atom": 244, "magnetic_order": "none"}, "notes_on_the_results": {"notes": ["By Löwdin's projections, N1's p orbital along the axis of Vzz holds 1.70 electrons, and the two across it 1.18 each on average; N2's p orbital along the axis of Vzz holds 1.57 electrons, and the two across it 1.24 each on average; N3's p orbital along the axis of Vzz holds 1.57 electrons, and the two across it 1.17 each on average. These counts move charge from anions to cations, so they compare only between sites with like neighbours, and to about 0.03 electron. In our tests such counts followed large changes of a gradient, but not always those of about 10%.", "The remaining notes are on the crystal's structure and ground state.", "Its volume ends 6% smaller than in the measured structure from which it began. The calculation leaves out thermal and zero-point expansion."]}, "run_times": {"this_property": ["r²SCAN+rVV10 single point with electric field gradients (72 atoms, 64 k-points): 35 s on 16 vCPUs (AMD EPYC).", "r²SCAN+rVV10 single point (72 atoms, 64 k-points): 47 s on 16 vCPUs (AMD EPYC).", "Together these used 22 vCPU-minutes."]}}